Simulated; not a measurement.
{"reaction": "[CoCl₄(H₂O)₂]⁻ + e⁻ ⇌ [CoCl₄]²⁻ + 2 H₂O", "what": "Reduction of Co(III) with 4 × chloride, at a net charge of −1, to Co(II), with no proton", "ligand": {"name": "chloride", "as_a_neutral_molecule": "HCl", "SMILES_without_its_movable_protons,_and_with_its_donors_numbered": "[Cl-:1]"}, "about": "An equilibrium in water at 25 °C and infinite dilution, of the sort that decides what wet etches, cleans and polishes dissolve and keep in solution. A complex here has one central atom, and is given in its lowest form found, with whatever number of bound waters that has. Ions and ligands are crossed to fill series, so many of these species would really precipitate, polymerise or react further, or form too slowly to be seen, and none of that is considered.", "series": ["Reduction of M(III) with 4 × chloride, at a net charge of −1, to M(II), with no proton", "Reduction of Co(III) with 4 × L, at a net charge of −1, to Co(II), with no proton", "Reduction of Co(III) with n × chloride, at a net charge of +3 − n, to Co(II), with no proton", "Reduction of Co(III) with 4 × chloride, at a net charge of q, to Co(II), with no proton"], "method": {"solvent": "There are two models of the water, both inside a continuum. The fuller one gives each solute 12 explicit outer waters, beyond any that are bound to its centre. The other has no outer waters. The continuum has no hydrogen bonds, and hydrates small or highly charged ions too weakly, so without outer waters a reaction that neutralises charge is often too favourable by many powers of ten.", "structures": "The learned potential OrbMol-v2, with a cheap continuum and corrections from DFT, searched the number of bound waters, the donors, the protons' places, the shape and the conformation. The lowest forms were then relaxed in B3LYP-D4 by PySCF, in C-PCM water with SMD's radii, with def2-SVP on H to F, def2-TZVP on heavier atoms (less the main groups' f functions), and diffuse functions on N, chalcogens and halogens. They were ranked by their free energy in ωB97M-V, the main method, less 8 kJ/mol for each bound water, which is our estimate of its gain from outer waters. The lowest was given outer waters, as were any close second and any likely form with one or two more bound waters, which may last only among outer ones. The lowest of those was then taken, by that method and the potential's vibrations, or by DFT's own where those were in doubt. It's used in every method. The model with no outer waters uses the form from which that cluster was begun, which needn't be its own lowest. Except under its clusters, a species is described below as it is with no outer waters.", "outer_waters": "The learned potential searched about 250 arrangements of the outer waters on that form, and B3LYP-D4 relaxed the whole of the likeliest cluster in which the solute keeps its protons and ligands. Its vibrations are from one-sided differences of DFT's forces, less the potential's estimate of their anharmonic error. A solute X has the chemical potential of X(H₂O)₁₂, less that of (H₂O)₁₂ at a twelfth of the liquid's concentration. One minimum so stands for the liquid's many arrangements. Bound waters may come off as it relaxes, which leaves more than 12 outer ones, and those further ones are subtracted at water's own chemical potential. The solute's conformation isn't searched again among the waters, so it may keep an inner hydrogen bond that they would really open. A free ligand, or an ion with only water's ligands, usually has the mean of two or three independent searches. Any CCSD(T) value with outer waters is ωB97M-V's, plus what CCSD(T) changes in the reaction without them, in which each proton is for this counted as H₃O⁺ less H₂O. There is none if a species has another form among the waters.", "free_energies": "All methods share the terms for nuclear motion: a rigid rotor with B3LYP-D4's unscaled harmonic vibrations, from differences of its forces, with Grimme's free-rotor entropy for modes under about 100 cm⁻¹. Small imaginary wavenumbers, which waters' nearly free turns often give, count as real. The terms include the spin's multiplicity and the symmetry number, which for a complex and its clusters is that of its donors on the nearest ideal polyhedron, halved if it's chiral and its ligand isn't. A linear complex has the whole molecule's, if that is larger. Other forms, conformers and orbital degeneracy aren't counted. Solutes are at 1 mol/L, and water is the pure liquid.", "stand_ins": "So it searched again, with a closed-shell element standing in for the centre, for the forms and outer waters of [CoCl₄(H₂O)₂]⁻, and for the forms and outer waters of [CoCl₄]²⁻. DFT relaxed both results with the real element, and the second was taken if it was clearly lower or a new form.", "energies": "Final energies are single points by PySCF, in the def2-TZVPD basis with density fitting, in SMD's continuum of water at 25 °C, with SMD18's radii for Br and I and at least 2 Å for each metal. Elements past Kr have def2's scalar-relativistic core potentials, and there is no other relativity, no spin–orbit coupling and no counterpoise correction. The second continuum is C-PCM, with 1.2 times the van der Waals radii (1.32 Å for H, and at least 2.4 Å for metals) and no surface tensions. The values in a vacuum are on the same structures. There most ions with two or more negative charges don't bind their last electrons, which only the basis holds in. Open shells are unrestricted. Several fillings of the centre's open shell were tried where its levels lie close. ", "water": "With outer waters, a water molecule's chemical potential is the step from (H₂O)₁₂ to (H₂O)₁₃, by the means of about 16 searches of each. Without them, it's that of one molecule in the continuum, at 55.34 mol/L.", "protons": "With outer waters, the proton's chemical potential is calculated, as the step from (H₂O)₁₂ to H⁺(H₂O)₁₂. Without them it isn't calculated: its hydration free energy is −1112.5 kJ/mol, which Tissandier and colleagues derived from measurements (as given by Kelly, Cramer and Truhlar, J. Phys. Chem. B 111, 408).", "electrons": "The electron is at the standard hydrogen electrode, with H₂ gas at 1 bar calculated in the same method.", "properties": "Charges, spins and Wiberg's bond orders are of ωB97M-V's orbitals in SMD, in intrinsic atomic orbitals that are built on the free atoms' Hartree–Fock orbitals. The frontier levels are that calculation's too, where the lowest empty one is often a diffuse state, and the dipole is about the centre of mass.", "tests": "Of 464 species that were searched again with twice the starts, 13 came out over 14 kJ/mol lower with outer waters, which is 2.5 powers of ten in a constant, and 13 as much higher. The largest fall was 25 kJ/mol. Of 925 searches of outer waters on ions that had several, 1 ended over 25 kJ/mol above their middle one, or the lower of two. Such a stray is left out, but wouldn't be noticed in a complex with a ligand, which nearly always has only one. In 189 reactions with no outer waters, ωB97M-V/def2-QZVPPD was 2.9 kJ/mol from the main method on average (4.2% of their free energies' mean size). In 189 reactions with no outer waters, ωB97M-V by Psi4 was 0.9 kJ/mol from the main method on average (1.3% of their free energies' mean size).", "runs": "The runs below include those on rival forms, whose warnings needn't apply to the forms that are used."}, "doubts": ["Some of these results are doubtful; see the notes after them."], "results": [{"model": "with 12 outer waters", "equation": "[CoCl₄(H₂O)₂]⁻ + e⁻ ⇌ [CoCl₄]²⁻ + 2 H₂O", "known_error": "Against 76 potentials that were measured, or follow from measured constants, ωB97M-V's values with 12 outer waters were 0.20 V off on average (34% of their mean size), with a mean error of +0.12. The other methods' average misses were: PBE0-D3(BJ) 0.19, r²SCAN-D4 0.31, CCSD(T) 0.08 (on 12). Between like-charged cases that differ only in the ion or the ligand, the 104 changes were off by 35% of their measured mean size, and 96% of the 83 of 0.2 V or more had the right sign. Within one oxidation state, the 46 changes were off by 14% of their measured mean size, and 100% of the 35 of 0.2 V or more had the right sign. The check of ωB97M-V, whose marks were 0.3 V, 50% and 85%, was passed. For the 4 with this case's charges, the mean error was +0.44. For the 7 with this ion, the mean error was +0.07, with a standard deviation of 0.13. For the 6 with this ligand, the mean error was +0.02, with a standard deviation of 0.19.", "scatter": "Independent searches of one solute's outer waters scatter by about 6 kJ/mol, which here is a standard deviation of about 0.08 in the value.", "standard potential against the hydrogen electrode, in V": {"ωB97M-V": 1.84, "PBE0-D3(BJ)": 2.19, "r²SCAN-D4": 1.16}, "agreement": "The 3 methods agree in sign, and span 1.03, or 56% of ωB97M-V's value. They share the structures and the model of the water, whose errors aren't in that spread."}, {"model": "with no outer waters", "equation": "[CoCl₄(H₂O)₂]⁻ + e⁻ ⇌ [CoCl₄]²⁻ + 2 H₂O", "known_error": "Against 76 potentials that were measured, or follow from measured constants, ωB97M-V's values with no outer waters were 0.47 V off on average (83% of their mean size), with a mean error of +0.43. The other methods' average misses were: PBE0-D3(BJ) 0.36, r²SCAN-D4 0.27, LC-ωPBE-D3(BJ) 0.44, CCSD(T) 0.29 (on 12). Between like-charged cases that differ only in the ion or the ligand, the 104 changes were off by 29% of their measured mean size, and 99% of the 83 of 0.2 V or more had the right sign. Within one oxidation state, the 46 changes were off by 18% of their measured mean size, and 100% of the 35 of 0.2 V or more had the right sign. The check of ωB97M-V, whose marks were 0.3 V, 50% and 85%, was missed. For the 4 with this case's charges, the mean error was +0.18. For the 7 with this ion, the mean error was +0.54, with a standard deviation of 0.31. For the 6 with this ligand, the mean error was +0.51, with a standard deviation of 0.38.", "standard potential against the hydrogen electrode, in V": {"ωB97M-V": 2.29, "PBE0-D3(BJ)": 2.31, "r²SCAN-D4": 1.4, "LC-ωPBE-D3(BJ)": 2.21}, "agreement": "The 4 methods agree in sign, and span 0.91, or 40% of ωB97M-V's value. They share the structures and the model of the water, whose errors aren't in that spread.", "in_another_continuum": {"ωB97M-V in C-PCM": 2.35}}], "free_energy's_parts_kJ_per_mol, with H₂ as the reductant": {"ωB97M-V energy in a vacuum": 1494.3, "ωB97M-V SMD solvation": -510.6, "the protons' cited hydration": -1112.5, "B3LYP-D4 nuclear motion, with spin and symmetry": -91.9, "total with no outer waters": -220.7, "ωB97M-V change to the model with outer waters": 43.1, "total with 12 outer waters": -177.6}, "species": [{"species": "[CoCl₄(H₂O)₂]⁻", "spin": "singlet", "spins_tried": ["singlet", "quintet"], "coordination_number": 6, "shape": "octahedral", "opposite_each_other": ["Cl and Cl", "Cl and H₂O", "Cl and H₂O"], "bonds_to_the_centre": [{"donor": "Cl", "B3LYP-D4_lengths_Å": [2.249, 2.249, 2.289, 2.292], "ωB97M-V_bond_orders": [0.55, 0.55, 0.45, 0.44]}, {"donor": "H₂O", "B3LYP-D4_lengths_Å": [1.999, 2.002], "ωB97M-V_bond_orders": [0.25, 0.25]}], "ωB97M-V_charges_e": {"Co": 1.21, "Cl, on average": -0.62, "H₂O, on average": 0.14}, "most_positive_proton": {"on": "O", "ωB97M-V_charge_e": 0.433, "B3LYP-D4_bond_length_Å": 0.973}, "ωB97M-V_levels_eV": {"highest filled": -9.349, "lowest empty": -0.664}, "ωB97M-V_dipole_D": 8.43, "ωB97M-V_SMD_solvation_energy_kJ_per_mol": -253.9, "B3LYP-D4_zero_point_energy_kJ_per_mol": 147.2, "symmetry_number": 2, "searched": {"relaxations by the learned potential": 1476, "constitutions ranked by DFT": 32, "forms that DFT began to relax": 27}, "other_forms": [{"form": "[CoCl₄]⁻", "spin": "quintet", "shape": "tetrahedral", "donors": {"Cl": 4}, "free_energy_above_it_with_no_outer_waters_kJ_per_mol": {"ωB97M-V": -25.6, "PBE0-D3(BJ)": -79.3, "r²SCAN-D4": -49.6, "LC-ωPBE-D3(BJ)": -43.7}}, {"form": "[CoCl₄(H₂O)]⁻", "spin": "quintet", "shape": "trigonal bipyramidal", "donors": {"Cl": 4, "H₂O": 1}, "free_energy_above_it_with_no_outer_waters_kJ_per_mol": {"ωB97M-V": 4.7, "PBE0-D3(BJ)": -42.7, "r²SCAN-D4": -14.5, "LC-ωPBE-D3(BJ)": -4.9}}], "B3LYP-D4_harmonic_wavenumbers_cm⁻¹": "107i 106 129 142 145 169 178 197 208 225 233 250 294 323 324 384 394 647 658 707 724 1560 1577 3691 3695 3770 3776", "B3LYP-D4_atoms_Å": "Co 0.000 0.000 0.000; Cl 0.966 -1.649 -1.186; Cl -0.589 1.159 -1.883; Cl 0.704 -0.874 1.998; Cl -1.992 -1.036 0.116; O -0.744 1.524 1.064; O 1.713 1.029 -0.044; H -0.710 1.260 2.001; H 1.824 1.381 -0.946; H 2.469 0.432 0.100; H -1.689 1.636 0.860", "forms_compared_with_outer_waters": {"about": "Each is from its own search, and as DFT left it. Their free energies are by ωB97M-V and the learned potential's vibrations, and are unsure by about 10 kJ/mol. ", "forms": [{"form": "[CoCl₄(H₂O)₂]⁻", "spin": "singlet", "shape": "octahedral", "donors": {"Cl": 4, "H₂O": 2}, "free_energy_kJ_per_mol": 0}, {"form": "[CoCl₄]⁻", "spin": "quintet", "shape": "tetrahedral", "donors": {"Cl": 4}, "free_energy_kJ_per_mol": 33}]}, "its_clusters_with_outer_waters": [{"hydrogen_bonds_given_to_the_outer_waters": 4, "hydrogen_bonds_taken_from_them": 7, "ωB97M-V_charge_on_them_e": -0.02, "B3LYP-D4_bonds_to_the_centre_Å": {"Cl": [2.278, 2.279, 2.287, 2.315], "H₂O": [1.964, 1.967]}, "ωB97M-V_chemical_potential_less_that_with_no_outer_waters_kJ_per_mol": -16.0}], "the_first_cluster's_B3LYP-D4_atoms_Å": "Co 0.000 0.000 0.000; Cl 1.056 -1.913 -0.647; Cl -0.827 0.266 -2.145; Cl 0.884 -0.190 2.100; Cl -1.845 -1.163 0.658; O -0.866 1.694 0.487; O 1.559 1.114 -0.444; H -0.863 1.945 1.452; H 1.472 1.650 -1.276; H 2.419 0.621 -0.495; H -1.820 1.804 0.202; O -3.383 2.313 -0.116; H -3.950 2.069 0.661; H -3.741 1.842 -0.902; O -4.755 1.617 2.122; H -5.037 2.389 2.635; H -4.003 1.223 2.637; O 1.173 2.766 -2.565; H 0.733 3.417 -1.964; H 0.439 2.224 -2.906; O 3.793 -0.416 -0.454; H 3.182 -1.176 -0.561; H 4.306 -0.391 -1.277; O -2.262 5.060 2.492; H -2.417 5.101 1.517; H -1.727 5.842 2.696; O -2.569 0.505 3.337; H -2.280 -0.060 2.591; H -1.942 1.262 3.318; O -4.256 -1.797 -1.439; H -4.323 -0.919 -1.867; H -3.487 -1.687 -0.846; O 0.039 4.180 -0.517; H -0.846 4.601 -0.559; H -0.159 3.303 -0.124; O -2.654 4.906 -0.224; H -3.022 3.985 -0.263; H -3.286 5.473 -0.691; O -3.933 0.852 -2.380; H -4.186 1.269 -3.217; H -2.965 0.697 -2.444; O -0.937 2.717 2.975; H 0.028 2.896 3.027; H -1.382 3.588 2.821; O 1.839 2.770 2.717; H 2.033 3.262 1.905; H 1.717 1.843 2.419"}, {"species": "[CoCl₄]²⁻", "spin": "quartet", "spins_tried": ["quartet"], "ωB97M-V_⟨S²⟩": 3.756, "coordination_number": 4, "shape": "tetrahedral", "bonds_to_the_centre": [{"donor": "Cl", "B3LYP-D4_lengths_Å": [2.323, 2.323, 2.324, 2.324], "ωB97M-V_bond_orders": [0.31, 0.31, 0.31, 0.31]}], "ωB97M-V_charges_e": {"Co": 1.22, "Cl, on average": -0.81}, "ωB97M-V_spin_on_the_centre": 2.73, "ωB97M-V_levels_eV": {"highest filled": -9.152, "lowest empty": 0.966}, "ωB97M-V_dipole_D": 0.01, "ωB97M-V_SMD_solvation_energy_kJ_per_mol": -702.9, "B3LYP-D4_zero_point_energy_kJ_per_mol": 9.4, "B3LYP-D4_symmetric_stretch_of_the_bonds_to_the_centre_cm⁻¹": 253, "symmetry_number": 12, "searched": {"relaxations by the learned potential": 880, "constitutions ranked by DFT": 14, "forms that DFT began to relax": 7}, "B3LYP-D4_harmonic_wavenumbers_cm⁻¹": "78 79 111 112 112 253 276 276 276", "B3LYP-D4_atoms_Å": "Co 0.000 0.000 0.000; Cl -0.869 1.395 -1.642; Cl -1.510 -1.710 0.442; Cl 2.007 -0.908 -0.739; Cl 0.366 1.224 1.941", "its_clusters_with_outer_waters": [{"hydrogen_bonds_given_to_the_outer_waters": 0, "hydrogen_bonds_taken_from_them": 9, "ωB97M-V_charge_on_them_e": -0.4, "B3LYP-D4_bonds_to_the_centre_Å": {"Cl": [2.294, 2.305, 2.332, 2.346]}, "ωB97M-V_chemical_potential_less_that_with_no_outer_waters_kJ_per_mol": 2.0}], "the_first_cluster's_B3LYP-D4_atoms_Å": "Co 0.000 0.000 0.000; Cl -1.177 0.805 -1.863; Cl -1.090 -1.873 0.863; Cl 2.135 -0.561 -0.625; Cl 0.019 1.641 1.618; O 1.395 2.559 -3.097; H 0.684 1.982 -2.766; H 1.258 3.406 -2.614; O -0.944 -6.656 -0.410; H -1.883 -6.873 -0.315; H -0.928 -5.752 -0.817; O -2.549 -3.085 -3.220; H -1.868 -2.506 -3.644; H -2.997 -2.495 -2.568; O 1.389 -2.883 -2.739; H 0.712 -3.408 -2.252; H 1.675 -2.203 -2.095; O -1.279 3.771 -0.391; H -0.886 3.242 0.335; H -1.532 3.087 -1.037; O -0.516 -1.466 -4.159; H -0.673 -0.706 -3.566; H 0.224 -1.954 -3.721; O -4.337 -4.157 -5.016; H -4.232 -5.117 -4.938; H -3.689 -3.782 -4.371; O 0.913 4.897 -1.632; H 0.605 5.632 -2.184; H 0.102 4.567 -1.172; O -3.567 -1.367 -1.275; H -3.109 -0.555 -1.563; H -3.031 -1.656 -0.512; O -0.738 -4.142 -1.439; H -0.839 -3.506 -0.704; H -1.430 -3.863 -2.092; O 1.601 -3.791 1.424; H 1.146 -4.640 1.632; H 0.877 -3.165 1.249; O 0.352 -6.222 1.963; H -0.166 -6.414 1.141; H -0.313 -6.113 2.659"}], "notes_on_the_results": {"doubts": ["[CoCl₄(H₂O)₂]⁻: Its closed shell is unstable: letting the spins polarise lowers PBE0's energy by 0.01 eV in a small basis, but the energies are the closed shell's.", "[CoCl₄(H₂O)₂]⁻: It has an imaginary wavenumber of 107i cm⁻¹, which was counted as real, so it may not be a minimum.", "[CoCl₄(H₂O)₂]⁻: In a cluster with outer waters: Its closed shell is unstable: letting the spins polarise lowers PBE0's energy by 0.01 eV in a small basis, but the energies are the closed shell's."]}, "run_times": ["a search by a learned potential (OrbMol-v2, with a cheap continuum), with single points by B3LYP-D4 in C-PCM water in PySCF, 6 runs (3 to 14 atoms): 18 to 187 s each on 8 vCPUs (AMD EPYC).", "relaxation of the likeliest forms by B3LYP-D4 in C-PCM water, in PySCF, 14 runs (5 to 14 atoms): 26 to 612 s each on 8 vCPUs (AMD EPYC, Intel Xeon).", "a search by a learned potential (OrbMol-v2, with a cheap continuum), with single points and forces by B3LYP-D4 in C-PCM water in PySCF, 3 runs (11 to 14 atoms): 163 to 337 s each on 8 vCPUs (Intel Xeon).", "a search by a learned potential (OrbMol-v2, with a cheap continuum and a closed-shell stand-in for the centre), with single points by B3LYP-D4 in C-PCM water in PySCF, 3 runs (11 atoms): 49 to 103 s each on 8 vCPUs (AMD EPYC, Intel Xeon).", "relaxation of the likeliest forms by B3LYP-D4 in C-PCM water, in PySCF, 2 runs (3 to 5 atoms): 17 to 135 s each on 4 vCPUs (AMD EPYC).", "a search by a learned potential (OrbMol-v2, with a cheap continuum and a closed-shell stand-in for the centre), with single points and forces by B3LYP-D4 in C-PCM water in PySCF, 3 runs (11 atoms): 153 to 389 s each on 8 vCPUs (AMD EPYC, Intel Xeon).", "vibrations by B3LYP-D4 in C-PCM water, in PySCF, 4 runs (2 to 5 atoms): 5 to 136 s each on 4 vCPUs (AMD EPYC, Intel Xeon).", "def2-TZVPD single points in PySCF, in four functionals in SMD water, and in ωB97M-V also in C-PCM and a vacuum, 9 runs (2 to 11 atoms): 5 to 1,548 s each on 4 vCPUs (AMD EPYC, Intel Xeon).", "vibrations by B3LYP-D4 in C-PCM water, in PySCF, 2 runs (8 to 11 atoms): 140 to 229 s each on 16 vCPUs (Intel Xeon).", "a search of outer waters by a learned potential (OrbMol-v2, with a cheap continuum), 3 runs (41 to 47 atoms): 579 to 795 s each on 32 vCPUs (AMD EPYC).", "relaxation with outer waters by B3LYP-D4 in C-PCM water, in PySCF, 6 runs (41 to 47 atoms): 1,464 to 2,077 s each on 16 vCPUs (AMD EPYC, Intel Xeon).", "a search of outer waters by a learned potential (OrbMol-v2, with a cheap continuum), with a closed-shell stand-in for the centre, 3 runs (41 to 47 atoms): 430 to 686 s each on 32 vCPUs (Intel Xeon).", "def2-TZVPD single points in PySCF, in three functionals in SMD water, 3 runs (41 to 47 atoms): 922 to 1,798 s each on 16 vCPUs (AMD EPYC, Intel Xeon).", "vibrations with outer waters by B3LYP-D4 in C-PCM water, in PySCF, 4 runs (41 to 47 atoms): 1,234 to 2,141 s each on 32 vCPUs (AMD EPYC).", "a search for forms with more bound waters by a learned potential (OrbMol-v2, with a cheap continuum), with single points by B3LYP-D4 in C-PCM water in PySCF (11 atoms): 154 s on 8 vCPUs (AMD EPYC).", "relaxation by B3LYP-D4 in C-PCM water, in PySCF (2 atoms): 17 s on 4 vCPUs (AMD EPYC)."]}